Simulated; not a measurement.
{"formula": "La5Sn4", "space_group": "Pnma", "property": "Mössbauer parameters", "of": {"nucleus": "119Sn"}, "method": {"name": "r²SCAN", "program": "dft", "known_error": "In our tests its isomer shifts missed 27 measured ones by 0.12 mm/s on average, and its splittings were typically a quarter off, and too large for tin(II)."}, "notes": ["The parameters are for atoms at rest. Velocities are for the γ ray of 23.87 keV. The splitting has the sign of eQVzz, for the excited level's tabulated quadrupole moment Q of −132 mb (Stone, IAEA, INDC(NDS)-0833, 2021). A site's number counts its element's sites in the structure's order.", "The hyperfine field rests on the calculated magnetic order, leaves out its orbital and dipolar parts, and isn't given as a value. At Sb in Pd₂MnSb it was 15% too large (Phys. Rev. C 13, OSTI 7362589).", "The isomer shift is against CaSnO₃ or SnO₂, from the density at the nucleus by a straight line that is fitted to the measured shifts of 27 sites. How well it ranks similar crystals hasn't been tested.", "Spin–orbit coupling is left out, which can move the gradients at and beside Sn. In our tests it moved some heavy elements' by next to nothing, and Bi's in Bi₂Se₃ by over half.", "The gradients are those of the magnetic state, whose order, uneven filling of the orbitals or slight distortion can give a site a gradient or an asymmetry that the structure's symmetry forbids.", "Where the asymmetry is near 1, the signs and Vzz's axis say little.", "The remaining notes are on the crystal's structure and ground state.", "r²SCAN can give a metal moments that are too large, or that the real one lacks, and can choose the wrong order."], "caution": "The crystal's structure or ground state is in some doubt; see the notes after the results.", "values": {"sites": {"Sn1": {"isomer_shift_mm_per_s": 1.9, "quadrupole_splitting_mm_per_s": -1.45, "Vzz_1e21_V_per_m2": 17.4, "asymmetry": 0.11, "Vzz_axis": "towards a neighbouring Sn", "contact_hyperfine_field_T": null}, "Sn2": {"isomer_shift_mm_per_s": 1.89, "quadrupole_splitting_mm_per_s": -1.43, "Vzz_1e21_V_per_m2": 17.2, "asymmetry": 0.1, "Vzz_axis": "towards a neighbouring Sn", "contact_hyperfine_field_T": null}, "Sn3": {"isomer_shift_mm_per_s": 1.93, "quadrupole_splitting_mm_per_s": -0.64, "Vzz_1e21_V_per_m2": 6.94, "asymmetry": 0.86, "Vzz_axis": "at 78° to its shortest bond (to La)", "contact_hyperfine_field_T": null}}, "mean_isomer_shift_mm_per_s": 1.91}, "structure": {"cell": {"a": 8.573, "b": 16.369, "c": 8.65}, "sites": [["La", "4c", 0.2181, 0.25, 0.003], ["La", "8d", 0.0376, 0.1031, 0.6777], ["La", "8d", 0.1104, 0.6153, 0.8378], ["Sn", "4c", 0.092, 0.25, 0.3861], ["Sn", "4c", 0.3373, 0.25, 0.6348], ["Sn", "8d", 0.2276, 0.045, 0.026]], "relaxed_in": "r²SCAN", "starting_structure": "a calculated one from the Materials Project"}, "ground_state": {"method": "r²SCAN", "program": "dft", "energy_above_hull_meV_per_atom": 0, "magnetic_order": "ferromagnetic", "kind_of_order_is_decided_in_this_method": false}, "notes_on_the_results": {"notes": ["At Sn1 the calculation gives a contact hyperfine field of −2.7 T, counted as positive along the crystal's net spin moment.", "At Sn2 the calculation gives a contact hyperfine field of −0.9 T, counted as positive along the crystal's net spin moment.", "At Sn3 the calculation gives a contact hyperfine field of −0.3 T, counted as positive along the crystal's net spin moment.", "By Löwdin's projections, Sn1's valence shell holds 1.39 s and 3.09 p electrons, of which the p orbital along the axis of Vzz holds 0.86 electrons, and the two across it 1.11 each on average; Sn2's valence shell holds 1.39 s and 3.11 p electrons, of which the p orbital along the axis of Vzz holds 0.87 electrons, and the two across it 1.12 each on average; Sn3's valence shell holds 1.41 s and 3.21 p electrons, of which the p orbital along the axis of Vzz holds 1.04 electrons, and the two across it 1.08 each on average. These counts move charge from anions to cations, so they compare only between sites with like neighbours, and to about 0.03 electron. In our tests such counts followed large changes of a gradient, but not always those of about 10%. In a few test crystals an s electron was worth about +3.6 mm/s of shift, and a p electron −0.4.", "The remaining notes are on the crystal's structure and ground state.", "The magnetic order is undecided, since a rougher run with opposed spins, which are slight within the atomic spheres, ended near or below parallel spins and wasn't followed up."]}, "run_times": {"this_property": ["r²SCAN single point with electric field gradients, 2 runs (36 atoms, spin-polarised): 2.5 min (48 k-points) and 4.6 min (90 k-points) on 16 vCPUs (AMD EPYC).", "r²SCAN single point (36 atoms, 72 k-points, spin-polarised): 7.2 min on 16 vCPUs (AMD EPYC).", "Together these used 3.8 vCPU-hours."]}}